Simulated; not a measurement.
{"formula": "K2Ca(CO3)2", "space_group": "R-3m", "property": "effective masses", "method": {"name": "r²SCAN without spin–orbit coupling or phonons, as the bare bands' conductivity masses, averaged over each edge's carriers at 300 K", "program": "The DFT code and BoltzTraP2 26.3.1", "known_error": "In our tests against HSE06 with spin–orbit coupling, r²SCAN's mean masses were 8% off for the electrons of 12 semiconductors and 13% off for the holes of nine, which were mostly too light."}, "notes": ["A carrier's mass is the harmonic mean over directions.", "The distance to the next band is the least at one k-point, among the states within 0.1 eV of the edge.", "The remaining notes are on the crystal's structure and ground state.", "The gap in r²SCAN is typically 20 to 30% too narrow, by our tests."], "structure": {"cell": {"a": 5.381, "c": 17.994}, "sites": [["K", "6c", 0, 0, 0.2088], ["Ca", "3a", 0, 0, 0], ["C", "6c", 0, 0, 0.4125], ["O", "18h", 0.1382, 0.8618, 0.5871]], "relaxed_in": "r²SCAN", "starting_structure": "a measured one from the Crystallography Open Database"}, "values": {"electron_mass_mₑ": 0.87, "electron_masses_by_direction_mₑ": {"in the ab plane": 0.74, "along c": 1.3}, "electron_density_of_states_mass_mₑ": 0.85, "effective_density_of_conduction_states_at_300_K_per_cm3": 2e+19, "conduction_bottom_at": "Γ", "distance_to_the_next_conduction_band_eV": 0.18, "hole_mass_mₑ": 2.5, "hole_masses_by_direction_mₑ": {"in the ab plane": 1.8, "along c": 15}, "hole_density_of_states_mass_mₑ": 3.2, "effective_density_of_valence_states_at_300_K_per_cm3": 1.5e+20, "valence_top_at": "Γ", "distance_to_the_next_valence_band_eV": 0.05}, "ground_state": {"method": "r²SCAN", "program": "dft", "energy_above_hull_meV_per_atom": 0, "magnetic_order": "none"}, "run_times": {"this_property": ["r²SCAN single point with band energies, 3 runs (11 atoms, 108 k-points): from 8 s (bands at 49 k-points) to 12 s (bands at 94 k-points) on 4 vCPUs (AMD EPYC), summing to 28 s.", "r²SCAN single point with band energies, 2 runs (11 atoms, 108 k-points, bands at 320 k-points): 5 to 8 s each on 16 vCPUs (AMD EPYC).", "BoltzTraP2, band interpolation and Boltzmann transport (11 atoms, 4 bands, 174 irreducible k-points): 5 s on 4 vCPUs (AMD EPYC).", "Together these used 5.7 vCPU-minutes."]}}